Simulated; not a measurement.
{"formula": "Ba2NpS4", "space_group": "Pbam", "property": "relaxed structure and formation energy", "method": {"name": "r²SCAN+rVV10", "program": "dft", "known_error": "On compounds of Pa to Cm in our tests, with or without rVV10, it missed over 50 measured formation enthalpies by 0.07 to 0.08 eV per atom and 147 volumes by 2.2% on average."}, "notes": ["A learned potential took the relaxation's first steps, and DFT finished it. No distortion of lower symmetry was looked for, except any that an order of spins or orbitals brings, so the crystal may be unstable against one.", "The values with spin–orbit coupling rest on a further run, with no atom moved and the spins started along c. All the others leave it out. With Pa to Cm we haven't tested the coupling's effect on the formation energy against measurement, and it can differ much between functionals and between programs.", "The hull is built from a list of measured and predicted phases of these elements, in the same method. Most of those were relaxed by a learned potential and then loosely by DFT, which in a few left the potential's cell as it was.", "In our tests the cohesive energies of Th to Cm missed by up to 1 eV per atom.", "A label such as S1 counts that element's sites, in the structure's order.", "The formation energy is relative to bcc Ba, α-Np and orthorhombic S₈.", "Our list of phases has no other structure of this formula, so none was compared.", "A partly filled 5f shell has several states in r²SCAN, and a calculation can end in one that is up to 0.1 eV per atom above the lowest, with another gap and another ranking of the magnetic orders.", "The moments on neptunium are the spins alone, without the orbital moment, which opposes the spin and is usually as large or larger. The real moments on neptunium, and their order, may be quite different, or they may vanish.", "Neptunium has no stable isotope, so this crystal is radioactive.", "r²SCAN+rVV10 can choose the wrong magnetic order, or give one to a crystal that really has none."], "caution": "Some of these results are doubtful; see the notes after them.", "values": {"formation_energy_eV_per_atom": -2.219, "energy_above_hull_meV_per_atom": 26, "cohesive_energy_eV_per_atom": 5.32, "band_gap_eV": 1.01, "gap_is_direct": false, "least_direct_gap_eV": 1.03, "density_g_per_cm3": 5.19, "volume_Å3_per_atom": 29.26, "magnetic_order": "ferromagnetic", "kind_of_order_is_decided_in_this_method": false, "net_moment_μB_per_formula_unit": 3.0, "formation_energy_with_spin_orbit_eV_per_atom": -2.236, "band_gap_with_spin_orbit_eV": 1.14, "dimensions_of_bonding": 3, "is_polar": false, "nearest_neighbours_Å": {"Np–S": 2.64, "Ba–S": 3.09}, "neighbours": {"Ba": "7 S at 3.09 to 3.50 Å", "Np": "6 S (2 at 2.64 and 4 at 2.79 Å) [NpS₆ octahedron, angles 79 to 101°]", "S1": "2 Np at 2.79 Å (101° apart) and 3 Ba (1 at 3.23, 1 at 3.25 and 1 at 3.50 Å)", "S2": "1 Np at 2.64 Å and 4 Ba (2 at 3.09 and 2 at 3.11 Å)"}, "lowest_mixture_of_other_formulas": [{"formula": "Ba4NpS6", "space_group": "R-3c", "share_of_atoms": 0.524, "formation_energy_eV_per_atom": -2.325, "structure_is_by_analogy": true}, {"formula": "BaNpS3", "space_group": "Pnma", "share_of_atoms": 0.476, "formation_energy_eV_per_atom": -2.157, "structure_is_by_analogy": true}], "energy_above_that_mixture_meV_per_atom": 26}, "structure": {"cell": {"a": 7.741, "b": 12.333, "c": 4.29}, "sites": [["Ba", "4g", 0.0775, 0.3202, 0], ["Np", "2b", 0, 0, 0.5], ["S", "4g", 0.2158, 0.0496, 0], ["S", "4h", 0.136, 0.8038, 0.5]], "relaxed_in": "r²SCAN+rVV10", "before_relaxation": {"source": "a calculated one from the Alexandria database", "space_group": "Pbam", "cell": {"a": 7.759, "b": 12.51, "c": 4.328}, "sites": [["Ba", "4g", 0.079, 0.3197, 0], ["Np", "2b", 0, 0, 0.5], ["S", "4g", 0.2118, 0.05, 0], ["S", "4h", 0.1319, 0.805, 0.5]]}}, "notes_on_the_results": {"notes": ["Through its 7 S, Ba shares faces with 2 Ba, edges with 3 Ba and 4 Np, and corners with 6 Ba and 2 Np. Through its 6 S, Np shares edges with 8 Ba and 2 Np, and corners with 4 Ba.", "The magnetic order is undecided, since the lowest states are too close to rank with confidence.", "The gap depends on the order: in r²SCAN+rVV10 and on the same k-points, another state, with opposed spins and no net moment, has a gap that is 0.10 eV wider.", "The band gap is indirect, from a point near k = (0, 0, 0.2) to the zone-boundary point k = (0, 0, 0.5). Both edges of the gap belong to the majority spin. The least direct gap within one spin lies at the zone-boundary point k = (0, 0, 0.5). r²SCAN puts the filled 5f levels of neptunium too high and the empty ones too low, so the real gap may be much wider than r²SCAN's. Here k is in the reciprocal axes of the conventional cell."]}, "run_times": {"relaxation_and_ground_state": ["The learned potential PET-OMat, first guess at the structure, which DFT may not use (14 atoms): 8 s on 4 vCPUs (Intel Xeon).", "r²SCAN+rVV10 single point, 6 runs (14 atoms): from 39 s (30 k-points, light settings) to 2.2 min (30 k-points, spin-polarised) on 4 vCPUs (Intel Xeon), summing to 8.3 min.", "r²SCAN+rVV10 single point, 10 runs (spin-polarised): from 23 s (14 atoms, 30 k-points, light settings) to 4.0 min (28 atoms, 60 k-points) on 16 vCPUs, summing to 13 min.", "r²SCAN+rVV10 relaxation (14 atoms, 30 k-points, spin-polarised, 5 steps): 1.9 min on 16 vCPUs (Intel Xeon).", "r²SCAN+rVV10 single point with band energies, 4 runs (14 atoms, spin-polarised): from 29 s (16 k-points, bands at 18 k-points) to 70 s (120 k-points, bands at 42 k-points) on 16 vCPUs, summing to 2.9 min.", "r²SCAN+rVV10+SOC single point with band energies, 2 runs (14 atoms, 16 k-points): 2.3 min (bands at 18 k-points) and 5.3 min (with a search for the band edges over many further k-points) on 16 vCPUs.", "Together these used 7.4 vCPU-hours."]}}